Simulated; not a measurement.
{"formula": "Si3N4", "crystal": "β-Si3N4", "space_group": "P6_3/m", "property": "how much a point defect lowers the lattice thermal conductivity", "of": {"defect": "Sb on Si's site", "site": "6h (0.1754, 0.406, 0.25)", "charge": 1, "unpaired_electrons": 0, "guest's_distance_from_that_site_in_r²SCAN_Å": 0.09, "masses_amu": {"Sb": 121.8, "Si": 28.1}, "1e20_per_cm3_as_percent_of_the_atoms": 0.1}, "series": ["Defects on Si's site in β-Si3N4, at a charge of +1, as scatterers of heat", "Sb on Si's site in β-Si3N4, at each charge, as a scatterer of heat", "Sb on Si's site in different crystals, at a charge of +1, as a scatterer of heat"], "method": {"programs": "VASP 6.6.1 for the forces, phono3py 4.13 for three-phonon scattering and the Boltzmann equation, FourPhonon 1.3 for four-phonon scattering, and our own scripts for the sum over the three lowest branches, isotope scattering (by Tamura's formula), relaxations, force constants and T-matrix", "steps": ["The defect's spin and starting structure were taken from a separate search of ours in VASP, among several structures. By that search's energies in r²SCAN, set against HSE06's band edges, this is its stable charge for Fermi levels from 0 to 2.87 eV above the valence-band top, in a gap of 5.77 eV.", "It was relaxed in r²SCAN in supercells of 84 and 210 sites, and from r²SCAN's structure in HSE06 and in PBEsol in 84, each at that method's own lattice constants, in a uniform background charge. Its distances and stretching constants are given for the large supercell in r²SCAN, and for the small one in the other two.", "In each of those, force constants were calculated for the guest and its first neighbours, and for any far-moved or spin-bearing atoms and their neighbours, by moves of ±0.02 Å, with symmetry used for equivalent atoms. In r²SCAN's small supercell that was done for the nearest 17 atoms, out to about the second neighbours, and every method takes the outer ones' part from there. HSE06 and PBEsol take the change from the small supercell to the large one from r²SCAN. Further out, to about 9 Å, the change in the force constants comes from the defect's strain and the pure crystal's third-order constants.", "Each phonon's rate of scattering is the T-matrix's, which holds to all orders for one defect in an endless crystal (after Mingo and others, 2010). It's averaged over the defect's orientations, multiplied by the concentration, and added to the phonon's other rates. A rate that is given for a frequency is a weighted mean over the phonons within about 12% of it, each scaled to it as the fourth power (or within about 20% and as the square, for the pure crystal's). So near a sharp resonance it can be far from the rate at that very frequency. Mass and bonds interfere, so their separate parts don't add up to the whole. A resonance here is a frequency at which one scattering channel's phase shift rises through an odd multiple of π/2, where that channel scatters as strongly as it can. It may be sharp or very broad, and is counted only if the shift goes on by at least 0.1π before it falls back. The shifts are found with the crystal's spectrum smoothed over about 0.2% of its highest frequency, so a resonance that needs a sharper feature of that spectrum, such as a flat band's edge, isn't counted. In 200 tests on coarser grids of frequencies and wavevectors, 96% gave the same result within 3%. In the others the lowest resonance moved by up to 60%, or was found on only one grid.", "The pure crystal was relaxed in each method, at 0 K and with no thermal expansion. HSE06's was relaxed in r²SCAN with the hybrid's change in the forces and stress added, as found in a supercell of 84 atoms.", "Its harmonic force constants come from moving each atom by ±0.02 Å, in r²SCAN in a supercell of 210 atoms. HSE06's and PBEsol's are those, plus the method's own difference from r²SCAN in 84 atoms. Each supercell has one k-point, away from Γ, and a cutoff of 420 eV. The dipoles' long-range part has VASP's Born charges in PBEsol, and the electronic permittivity in r²SCAN from our DFT code. It's multiplied by 1.01 in HSE06 and 0.93 in PBEsol, as fitted to their distant force constants.", "Its third- and fourth-order constants were fitted to the forces in small, randomly shaken supercells, in r²SCAN and in PBEsol. HSE06 has no fit of its own. It takes r²SCAN's, with the third order multiplied by 1.01, the ratio of the two methods' cubic forces in one shaken supercell.", "The conductivity is the lattice's alone, with three-phonon, four-phonon and natural isotope scattering, and is a mean over directions unless one is named. Relaxation times were summed over a mesh of 1,701 wavevectors, except in the three lowest branches, which our own script summed over 6,000 distinct ones that crowd towards Γ. There the three- and four-phonon rates are interpolated, with the three-phonon ones near Γ calculated on meshes two and four times as fine. For longer waves than were calculated, both are taken to fall as the square of the frequency. What the full solution of the Boltzmann equation adds to the relaxation times' result was taken from a mesh of 275 wavevectors, and the tunnelling between branches was added."], "known_error": "This method missed our pass mark against measurements at 300 K. For 11 impurities that give few free carriers, r²SCAN's added thermal resistivity is typically off by a factor of 1.6, either way, where the mark was 1.5. The worst three are off by 2.5 to 3, and the conductivity itself typically by 22%. Of 21 pairs of their samples that differ clearly, 15 are in the right order. A twelfth impurity gave no result. It's much worse for dopants that give free carriers. For five in Si, 3C-SiC and GaN, the measured added resistivity is typically four times r²SCAN's, and can be far more, probably because the carriers' own scattering is left out. So these values aren't those of a crystal with that many free carriers. The change in the force constants is cut off beyond the nearest atoms, in every method alike. Against r²SCAN's own forces for a frozen sound wave, on ten dopants, that put the bonds' part of the scattering off by about 10% in the middle of the acoustic band, and by a typical factor of 1.5 (2.7 at worst) at the lowest frequencies tested, either way. Against published calculations of 12 defects, r²SCAN's added resistivity is within 40% for nine. For three shallow dopants it's about two to four times smaller than theirs, which we haven't explained."}, "results": {"r²SCAN": {"mean_conductivity_at_300_K_without_free_carriers_W_per_m_K": {"pure": 208, "1e17 per cm³": 207, "1e18 per cm³": 198, "1e19 per cm³": 154, "1e20 per cm³": 75.8, "1e21 per cm³": 28.5}, "defects_per_cm3_that_lower_it_by": {"a tenth": 2.5e+18, "half": 4.3e+19}, "with_1e20_defects_per_cm3": {"fall_at_300_K_percent": 64, "added_thermal_resistivity_at_300_K_m_K_per_kW": 8.4, "conductivity_at_300_K_with_part_of_the_scattering_W_per_m_K": {"the change of mass alone": 88.3, "the change of the bonds alone": 136}, "other_conductivities_W_per_m_K": {"across c, at 300 K": {"pure": 143, "with_defects": 58.4}, "along c, at 300 K": {"pure": 337, "with_defects": 111}, "at 200 K": {"pure": 395, "with_defects": 106}, "at 400 K": {"pure": 137, "with_defects": 60.5}, "at 600 K": {"pure": 80.8, "with_defects": 44.1}, "with boundaries that limit free paths to 20 nm, at 300 K": {"pure": 25.1, "with_defects": 17.3}, "with boundaries that limit free paths to 100 nm, at 300 K": {"pure": 66.8, "with_defects": 30.7}, "with boundaries that limit free paths to 1000 nm, at 300 K": {"pure": 143, "with_defects": 45.7}}, "below_which_half_of_the_heat_is_carried_by_relaxation_times_at_300_K": {"frequency_THz": {"pure": 5.0}, "free_path_nm": {"pure": 260}}, "mean_scattering_rates_of_phonons_at_300_K_per_ns": {"2 THz": {"by_the_defects": 3.1, "by_their_mass_alone": 1.9, "by_their_bonds_alone": 0.29, "in_the_pure_crystal": 5.8}, "3 THz": {"by_the_defects": 54, "by_their_mass_alone": 19, "by_their_bonds_alone": 4.3, "in_the_pure_crystal": 13}, "4 THz": {"by_the_defects": 300, "by_their_mass_alone": 76, "by_their_bonds_alone": 6.5, "in_the_pure_crystal": 17}, "6 THz": {"by_the_defects": 140, "by_their_mass_alone": 190, "by_their_bonds_alone": 48, "in_the_pure_crystal": 37}, "8 THz": {"by_the_defects": 130, "by_their_mass_alone": 90, "by_their_bonds_alone": 100, "in_the_pure_crystal": 52}, "12 THz": {"by_the_defects": 120, "by_their_mass_alone": 66, "by_their_bonds_alone": 94, "in_the_pure_crystal": 86}}}, "lowest_resonance": {"frequency_THz": 4.3}, "the_guest's_neighbours": [{"to": "3 N", "distance_Å": 1.93, "stretching_constant_eV_per_Å2": 21.5}, {"to": "1 N", "distance_Å": 1.94, "stretching_constant_eV_per_Å2": 20.1}], "Si's_neighbours_in_the_pure_crystal": [{"to": "4 N", "distance_Å": 1.73, "stretching_constant_eV_per_Å2": 15.8}], "principal_stiffnesses_against_moving_that_atom_alone_eV_per_Å2": {"Sb": [33.7, 40.5, 45.2], "Si in the pure crystal": [33.6, 36.5, 38.8]}}, "HSE06": {"mean_conductivity_at_300_K_without_free_carriers_W_per_m_K": {"pure": 207, "1e17 per cm³": 206, "1e18 per cm³": 198, "1e19 per cm³": 155, "1e20 per cm³": 76.7, "1e21 per cm³": 28.8}, "defects_per_cm3_that_lower_it_by": {"a tenth": 2.6e+18, "half": 4.5e+19}, "with_1e20_defects_per_cm3": {"fall_at_300_K_percent": 63, "added_thermal_resistivity_at_300_K_m_K_per_kW": 8.2, "conductivity_at_300_K_with_part_of_the_scattering_W_per_m_K": {"the change of mass alone": 88.3, "the change of the bonds alone": 139}, "other_conductivities_W_per_m_K": {"across c, at 300 K": {"pure": 143, "with_defects": 59.2}, "along c, at 300 K": {"pure": 336, "with_defects": 112}, "at 200 K": {"pure": 391, "with_defects": 107}, "at 400 K": {"pure": 137, "with_defects": 61.4}, "at 600 K": {"pure": 81.0, "with_defects": 44.8}, "with boundaries that limit free paths to 20 nm, at 300 K": {"pure": 25.3, "with_defects": 17.6}, "with boundaries that limit free paths to 100 nm, at 300 K": {"pure": 67.2, "with_defects": 31.3}, "with boundaries that limit free paths to 1000 nm, at 300 K": {"pure": 143, "with_defects": 46.6}}, "below_which_half_of_the_heat_is_carried_by_relaxation_times_at_300_K": {"frequency_THz": {"pure": 5.0}, "free_path_nm": {"pure": 260}}, "mean_scattering_rates_of_phonons_at_300_K_per_ns": {"2 THz": {"by_the_defects": 2.9, "by_their_mass_alone": 1.9, "by_their_bonds_alone": 0.24, "in_the_pure_crystal": 6.0}, "3 THz": {"by_the_defects": 49, "by_their_mass_alone": 19, "by_their_bonds_alone": 3.6, "in_the_pure_crystal": 13}, "4 THz": {"by_the_defects": 270, "by_their_mass_alone": 76, "by_their_bonds_alone": 5.5, "in_the_pure_crystal": 17}, "6 THz": {"by_the_defects": 140, "by_their_mass_alone": 190, "by_their_bonds_alone": 40, "in_the_pure_crystal": 37}, "8 THz": {"by_the_defects": 120, "by_their_mass_alone": 89, "by_their_bonds_alone": 93, "in_the_pure_crystal": 53}, "12 THz": {"by_the_defects": 120, "by_their_mass_alone": 66, "by_their_bonds_alone": 91, "in_the_pure_crystal": 86}}}, "lowest_resonance": {"frequency_THz": 4.4}, "the_guest's_neighbours": [{"to": "3 N", "distance_Å": 1.92, "stretching_constant_eV_per_Å2": 22.6}, {"to": "1 N", "distance_Å": 1.93, "stretching_constant_eV_per_Å2": 21.2}], "Si's_neighbours_in_the_pure_crystal": [{"to": "4 N", "distance_Å": 1.73, "stretching_constant_eV_per_Å2": 16.1}], "principal_stiffnesses_against_moving_that_atom_alone_eV_per_Å2": {"Sb": [35.3, 42.1, 46.9], "Si in the pure crystal": [33.9, 37.0, 39.3]}}, "PBEsol": {"mean_conductivity_at_300_K_without_free_carriers_W_per_m_K": {"pure": 165, "1e17 per cm³": 164, "1e18 per cm³": 158, "1e19 per cm³": 126, "1e20 per cm³": 63.3, "1e21 per cm³": 23.8}, "defects_per_cm3_that_lower_it_by": {"a tenth": 2.9e+18, "half": 4.9e+19}, "with_1e20_defects_per_cm3": {"fall_at_300_K_percent": 62, "added_thermal_resistivity_at_300_K_m_K_per_kW": 9.7, "conductivity_at_300_K_with_part_of_the_scattering_W_per_m_K": {"the change of mass alone": 74.8, "the change of the bonds alone": 108}, "other_conductivities_W_per_m_K": {"across c, at 300 K": {"pure": 113, "with_defects": 48.5}, "along c, at 300 K": {"pure": 267, "with_defects": 92.7}, "at 200 K": {"pure": 306, "with_defects": 86.6}, "at 400 K": {"pure": 110, "with_defects": 50.9}, "at 600 K": {"pure": 65.5, "with_defects": 37.1}, "with boundaries that limit free paths to 20 nm, at 300 K": {"pure": 23.3, "with_defects": 16.2}, "with boundaries that limit free paths to 100 nm, at 300 K": {"pure": 59.0, "with_defects": 28.0}, "with boundaries that limit free paths to 1000 nm, at 300 K": {"pure": 118, "with_defects": 40.7}}, "below_which_half_of_the_heat_is_carried_by_relaxation_times_at_300_K": {"frequency_THz": {"pure": 4.9}, "free_path_nm": {"pure": 210}}, "mean_scattering_rates_of_phonons_at_300_K_per_ns": {"2 THz": {"by_the_defects": 4.2, "by_their_mass_alone": 2.4, "by_their_bonds_alone": 0.43, "in_the_pure_crystal": 7.8}, "3 THz": {"by_the_defects": 73, "by_their_mass_alone": 22, "by_their_bonds_alone": 4.8, "in_the_pure_crystal": 17}, "4 THz": {"by_the_defects": 360, "by_their_mass_alone": 95, "by_their_bonds_alone": 7.7, "in_the_pure_crystal": 21}, "6 THz": {"by_the_defects": 130, "by_their_mass_alone": 160, "by_their_bonds_alone": 77, "in_the_pure_crystal": 45}, "8 THz": {"by_the_defects": 130, "by_their_mass_alone": 80, "by_their_bonds_alone": 100, "in_the_pure_crystal": 66}, "12 THz": {"by_the_defects": 110, "by_their_mass_alone": 62, "by_their_bonds_alone": 78, "in_the_pure_crystal": 110}}}, "lowest_resonance": {"frequency_THz": 4.0}, "the_guest's_neighbours": [{"to": "3 N", "distance_Å": 1.94, "stretching_constant_eV_per_Å2": 20.6}, {"to": "1 N", "distance_Å": 1.96, "stretching_constant_eV_per_Å2": 18.8}], "Si's_neighbours_in_the_pure_crystal": [{"to": "4 N", "distance_Å": 1.74, "stretching_constant_eV_per_Å2": 15.6}], "principal_stiffnesses_against_moving_that_atom_alone_eV_per_Å2": {"Sb": [30.7, 38.7, 42.7], "Si in the pure crystal": [31.8, 35.1, 37.2]}}}, "agreement": "At 300 K, 1e20 of these defects per cm³ lower the mean conductivity by 64% in r²SCAN, 63% in HSE06 and 62% in PBEsol. So the methods agree closely on the added resistivity, whose largest value is 1.18 times the smallest. Beside that of the Si that it replaces, the guest's mean stiffness is 10% higher in r²SCAN, 13% higher in HSE06 and 8% higher in PBEsol. In every method the change of mass alone scatters more than that of the bonds. The lowest resonance is at 4.3 THz in r²SCAN, 4.4 THz in HSE06 and 4.0 THz in PBEsol.", "structure": {"host": {"cell_in_Å": {"r²SCAN": {"a": 7.605, "c": 2.906}, "HSE06": {"a": 7.598, "c": 2.902}, "PBEsol": {"a": 7.626, "c": 2.911}}, "sites_in_r²SCAN": [["Si", "6h", 0.1754, 0.406, 0.25], ["N", "2c", 0.3333, 0.6667, 0.25], ["N", "6h", 0.3303, 0.299, 0.25]], "starting_structure": "a measured one from the Crystallography Open Database"}, "the_guest's_place_in_r²SCAN_as_fractions_of_the_cell": [0.168, 0.412, 0.25], "nearby_atoms_in_r²SCAN_in_Å_from_the_guest_with_x_along_a_and_y_in_the_plane_of_a_and_b": [["Sb", 0.0, 0.0, 0.0], ["N", 0.32, 1.9, 0.0], ["N", -0.82, -0.61, 1.64], ["N", -0.82, -0.61, -1.64], ["N", 1.78, -0.79, 0.0], ["N", -2.43, 1.63, 0.0], ["Si", 0.08, -0.05, -3.0], ["Si", 0.08, -0.05, 3.0], ["Si", -1.15, 2.82, 0.0], ["Si", 1.96, 2.45, 0.0], ["Si", -2.24, -1.61, 1.5], ["Si", -2.24, -1.61, -1.5], ["Si", 2.55, -1.21, 1.49], ["Si", 2.55, -1.21, -1.49], ["N", -2.11, -2.5, 0.0], ["N", 0.28, 1.67, -2.88], ["N", 0.28, 1.67, 2.88]]}, "notes": {"on all the methods": ["These values are for this defect alone, spread at random, with no clusters or precipitates. The higher concentrations may be far more than the crystal can dissolve.", "A charged defect comes with free carriers or with other defects that balance its charge, and their own scattering is left out, as is any heat that carriers conduct. For a shallow dopant, the free carriers can scatter more than the dopant does.", "The charge's pull on the ions is included only within the supercell. In 16 tests in r²SCAN, carrying it on to 11 Å by Coulomb's law typically raised the added resistivity by about 10% (from −4 to +21%), so it's probably a little low here, unless other charges screen that pull. The rates at the lowest frequencies typically rose by half, and at most nearly threefold, while some others fell. In 56 more tests it moved the lowest resonance by over 10% in about a tenth, and at most by a factor of two.", "In r²SCAN the defect has less symmetry in the small supercell than in the large one. So where HSE06 and PBEsol split neighbours or stiffnesses that are alike in r²SCAN, that's probably their small supercell's doing.", "Spin–orbit coupling is left out.", "In r²SCAN, the added resistivity at 1e20 per cm³ changes by 1.4% without the finest mesh of wavevectors, by relaxation times, and by 1% if the second neighbours' own force constants come from the strain alone.", "Our conductivity of pure β-Si3N4 is about twice the measured one in r²SCAN and HSE06, and 1.5 times in PBEsol. Li and others (1999) found 69 W/(m K) across c and 180 along it, in single grains of a ceramic, and Tatsumi, Togo and Tanaka (arXiv:1612.08480), who quote that, calculated nearly the same. We haven't explained the gap, though fresh force constants in PBEsol gave our own value again within 5%. So our conductivities, and the shares by which defects lower them, may be much too high.", "The pure crystal's own force constants and scattering rates were calculated once beforehand, in 600 core-hours, which the runs below leave out.", "VASP prints its BRMIX warning once in a charged cell's first, rough run, since that starts from neutral atoms' density. That one is harmless."]}, "run_times": ["r²SCAN relaxation in VASP (84 atoms): 342 s on 16 vCPUs (AMD EPYC).", "r²SCAN force constants in VASP, 3 runs (84 atoms): 666 to 2,517 s each on 16 vCPUs (AMD EPYC, Intel Xeon).", "the change in the force constants, and the supercell's stability, 4 runs: 1 to 2 s each on 4 vCPUs (AMD EPYC, Intel Xeon).", "r²SCAN relaxation in VASP (210 atoms): 1,023 s on 32 vCPUs (AMD EPYC).", "r²SCAN force constants in VASP, 4 runs (210 atoms): 1,010 to 1,688 s each on 32 vCPUs (AMD EPYC).", "the T-matrix, and the Boltzmann equation in phono3py, 3 runs: 138 to 177 s each on 16 vCPUs (AMD EPYC, Intel Xeon).", "the scattering's phase shifts, for any resonances, 3 runs: 87 to 93 s each on 16 vCPUs (AMD EPYC).", "HSE06 relaxation in VASP (84 atoms): 469 s on 16 vCPUs (AMD EPYC).", "HSE06 force constants in VASP, 3 runs (84 atoms): 873 to 2,059 s each on 16 vCPUs (AMD EPYC).", "PBEsol relaxation in VASP (84 atoms): 94 s on 16 vCPUs (Intel Xeon).", "PBEsol force constants in VASP (84 atoms): 825 s on 16 vCPUs (Intel Xeon)."]}